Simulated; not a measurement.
{"film": "Ru", "face": "Ru(10-11)", "precursor": "Ru(EtCp)(dmpd)", "co_reactants": ["HCOOH"], "abbreviations": {"dmpd": "2,4-dimethylpentadienyl, C7H11", "Hdmpd": "2,4-dimethyl-1,3-pentadiene, C7H12", "EtCpH": "1-ethylcyclopentadiene, C7H10", "EtCp": "ethylcyclopentadienyl, C7H9"}, "about": "A calculated cycle of thermal atomic layer deposition (ALD), in growth on one face of the film itself, so it says nothing of nucleation on another material. Its values are calculated, and use a measurement only where they say so. The precursor and the process may never have been tried, and volatility wasn't calculated. * marks an adsorbed species, (g) a gas and (s) a solid. Formulas show which atoms are joined, and no multiple bonds.", "caveat": "In rev-vdW-DF2's tests of this slab with Cl, CO and an adatom, a finer k-mesh than the energies' moved an energy of adsorption by up to 0.02 eV (1.0%), a wider cell (where the site was the same) by 0.008 eV (0.4%), and more held layers by 0.09 eV (4.8%), where the percentages are of those energies' mean size.", "series": ["Thermal ALD on Ru(10-11) with HCOOH, in which the metal's precursor changes", "Thermal ALD on Ru(10-11) from Ru(EtCp)(dmpd), in which the co-reactant changes", "Thermal ALD from Ru(EtCp)(dmpd) and HCOOH, in which the film or its face changes"], "conditions": "Ru(EtCp)(dmpd) at 10 Pa for 2 s, then HCOOH at 100 Pa for 10 s, each followed by 5 s in vacuum.", "method": {"slab": "The slab was cut from the crystal at rev-vdW-DF2's lattice (a = 2.711, c = 4.276 Å), and is 6.5 Å thick, with its lowest 50% of atoms held. In rev-vdW-DF2 its surface energy is 10% above that of the lowest face that was tried, (0001).", "dft": "Plane-wave PAW DFT in our DFT code. Each adsorbed fragment and each step was calculated alone on a slab about 11 to 14 Å wide. Learned potentials proposed poses and paths, and rev-vdW-DF2 gave the structures and the adsorbates' harmonic vibrations. r²SCAN+rVV10, optB88-vdW and RPBE are single points on those. optB88-vdW is close kin to rev-vdW-DF2, so their agreement shows little. RPBE has no dispersion, and can leave a molecule unbound on those structures, which acts as a false barrier to its landing, so its kinetics means little for bulky precursors.", "network": "The steps were listed by rule: the loss of each ligand, the scissions of small fragments, chosen transfers of H and of ligands, and the ways to volatile products. A step outside that list may be faster. A metal complex or silane that any of our cycles doses is taken only in the pose in which it lands, even where a step makes it on the face. Some have a form that is lower by 0.2 to about 2 eV, so such a step can be far too slow. A larger ligand breaks down only by the one or two routes that a rough search with the learned potential PET-MAD found easiest, and takes H in one order. That choice matters: for one Ru precursor, adding other cycles' carbon fragments cut the growth 7 to 600 times, and the precursor's own deposition thousands of times.", "rates": "Harmonic transition-state theory, on the adsorbates' own modes less a saddle's lowest, with those under 50 cm⁻¹ raised to that, and ideal gases with their full entropy. There's no tunnelling, and equivalent paths count once. Diffusion and a molecule's landing in its adsorbed state are assumed to have no barrier. An atom joins or leaves a solid, with no barrier, as a bare adatom. On a flat face a lone one usually lies well above the solid, so the last ligand may leave more easily at a real step or island. A metal atom can also do so with one of the face's O, as at a kink, and in a further run with one halogen. Either can give etching, which may or may not be real. Where DFT's layers of a compound film's own elements, or of Al or Zn, gather into islands, atoms also pass straight between those and the solids, which can speed etching as well as growth, though a step's values are a lone adatom's. Other atoms first have to leave theirs.", "simulation": "Our own mean-field rate equations, with 15 sites a nm² and nothing fitted to measurements, ran from the clean face for up to 100 cycles. Residues can go on building up for thousands, so even a growth that isn't marked as still changing may later fall, or stop. By-products never return, one with a metal, Si or B but no C or H leaves no faster than its vapour pressure in that functional allows (where it isn't also a reactant, and the calculated solids and 100 Pa of O2 can make it up; RPBE's is often many powers of ten above the others', and can give false etching), and the face keeps its structure. In a cycle, residues stay on top and block the face, and a solid that their chemical potentials favour is only noted. The precursor was also run by itself, on the steps that all its cycles on this face share, and once more with its metal's carbides, nitrides, oxides and phosphides free to grow and one atomic layer of the film within reach. Any carbon of its own can also become graphite, with no barrier, in a third such run, and in no other. In those three its own O, and its N except on a nitride, are crowded as its other fragments are. No other solid has a surface of its own, so the model can miss the growth of an oxide that ends a real window. The cycles ended sooner only where they repeated exactly, or were very slow to integrate. Any others are marked as still changing if their deposit varied by over 5% plus 0.005 atoms a nm² in the last 30, unless they swing. A swing's mean can depend on the time steps. Bare foreign adatoms that are under 1e-20 a site name no solid, unless the face also holds islands of them, or bare carbon chains.", "crowding": "A fragment's binding weakens as in DFT's layers of it, or of one with the same two or more atoms other than H, and steeply beyond the densest, which a small cell can make too sharp for a large ligand. Any other, and NH3, is raised by the layer's spreading pressure times its van der Waals footprint, and if it's volatile by at most its binding. Any attraction in DFT's layers is left out, unless single atoms gather into islands. A gas with a calculated vapour pressure counts as volatile above 1e-4 Pa, a sharp switch that can itself start or stop the growth. Only this cycle's own layers lend their curves, so another cycle on this face may crowd the same fragment differently. A molecule that may lie on top of the layer takes almost no room, so one that evaporates slowly can pile up past a layer. A metal complex's saddle is raised as its reactants are, and any other by the mean of its two sides. There are no hydrogen bonds between unlike species, so NH3 and H2O are hindered too much. In 5678 of our rev-vdW-DF2 calculations of a fragment or a saddle in a layer of another, made after this rule was chosen, the mean rise was 0.52 eV, and 0.80 eV by this rule, whose mean error was 0.50 eV (77% of the rises' mean size). 40% of those layers were of O, CO, Cl or F, and 75% on pure metals. A full layer can jam, since a step's products need their whole size in it, which can give a false lack of growth. Growth can be very sensitive to those sizes: making one residue 7% smaller cut one cycle's a hundredfold, and giving fragments that differ only in H their own sizes, in place of one, moved some onsets by over 200 K, in several functionals alike. The model also assumes that H crowds only H, that bare metal atoms crowd only each other, that a co-reactant's own O, N, halogen, Si, B, Al or Zn species crowd only each other (but for O beside a halide or oxide precursor), and that all the rest crowd each other. In DFT's layers those groups do crowd each other. The assumption stands in for a real layer's defects and for reactions on top of it, so the groups' amounts can add up to more than a real face holds. One further run has a single group. Where a layer was calculated in two cells, and its lone fragment binds more strongly in the wider one than in the narrower, that gain is left out, as is any smaller repulsion."}, "checks_against_measurements": ["This model missed our pass mark against published processes (70% of each outcome right, and temperatures within 50 K, better than guessing their median and 75% in order). So did an earlier version, whose cases guided its changes. It ran at its own doses, on flat faces, and is fitted to no case, but wasn't built blind to any. Growth counted, self-limited or not, at any temperature that the paper tried, unless one foreign solid stayed favoured. The figures are rev-vdW-DF2's. Its new cases are too few for a pass. Of 6 processes that grew the metal, it grew it in 3, but all of those are just old cases with one more dose. In 6 that grew an oxide or a nitride, it grew no metal, but nothing else either. For 7 precursors, its temperatures of decomposition were a mean 219 K from the published ones (42% of the absolute temperature; +162 K with its sign), or 120 K (23%; +40 K) if their carbon can become graphite, against 85 K for guessing their median. Many of the published ones are only upper bounds, and one is disputed. On the old cases, which are no test of the changes, it grew the metal in 19 of the 24 that did (RPBE in 4, and rev-vdW-DF2 in 2 if every adsorbate crowds every other), and wrongly in 3 of the 11 that didn't. It was off by 78 K (16%; +58 K) in 18 lowest reported temperatures of growth, against 47 K for guessing, and by 267 K (50%; +255 K) in 8 of decomposition, or 126 K (24%; +37 K) with graphite, against 86 K. Temperatures outside 50 to 650 °C count as those ends, and without graphite 9 of the 15 precursors didn't decompose below 650 °C. Most of the processes that grew the metal burn the ligands of Ru, Rh or Ir, and none confirms the model's growth from a chloride, or of a silicide or an aluminide.", "The model also missed our pass mark on published processes for Co, Cu, Ni, Pt, W and four nitrides, with no silicide or aluminide among them. They were listed beforehand, but the model was then changed after runs on closely related cycles, and a few weren't calculated. In rev-vdW-DF2 it grew the metal in 13 of 15 that did (7 if every adsorbate crowds every other, and 4 in RPBE), though two of those were only a Cu precursor's own decomposition. The count stayed at 13 until more of nitrogen's steps were added, which made it 14, but that came after these results had been seen, so the gain is no test. It grew the metal in just 2 of 12 more that had been set aside as poorer tests. It grew a conducting nitride in 2 of 10 that did, and only from 450 °C. Of 28 that gave an oxide, another nitride or nothing, it wrongly grew the conductor in 11 (4 with that crowding), and nothing in 14. With O₂ or O₃ as the only co-reactant, all 12 processes of Co, Cu, Ni and W really gave oxides, but it gave the metal in 7. It was off by a mean 122 K (23% of the absolute temperature; +89 K with its sign) in 11 lowest reported temperatures of growth, most of all on the nitrides, against 79 K for guessing their median. In 11 temperatures of decomposition, many only bounds and none on Cu or Ni, it was off by 264 K (51%; +264 K), or 135 K (26%; +84 K) with graphite, against 66 K. Those figures count as 650 °C the 2 that didn't grow below that, and the 7 that didn't decompose (1 with graphite).", "Against the tabulated enthalpies of 26 whole reactions of 12 precursors (halides, carbonyls and RuO₄), for each molecule of precursor, the mean absolute error was 1.57 eV (47% of the mean size) in rev-vdW-DF2, 1.59 (47%) in r²SCAN+rVV10, 1.94 (57%) in optB88-vdW and 1.76 (52%) in RPBE. Every one was too far uphill in every method, so the methods' spread doesn't show this error. VASP repeated three of them in all but RPBE, and was a further 0.05 to 0.36 eV uphill (2% to 13% of the error). In rev-vdW-DF2, 93 differences between them of over 0.3 eV (5.1 on average) were 15% off, and 95% had the right sign. So rev-vdW-DF2 missed our pass mark (0.5 eV and 15%). For 3 that burn two precursors' ligands, the mean absolute error was 5.53 eV (8.9% of the mean size) in rev-vdW-DF2, 4.46 (7.1%) in r²SCAN+rVV10, 5.67 (9.1%) in optB88-vdW and 4.88 (7.8%) in RPBE. So rev-vdW-DF2 missed our pass mark (the same).", "Against 15 barriers of small molecules on Ru, Rh, Ir and NiAl, derived from measurements (three are those of functionals that match molecular beams, one of them RPBE), the mean absolute error was 0.41 eV (46% of the mean size) in rev-vdW-DF2, 0.50 (55%) in r²SCAN+rVV10, 0.35 (39%) in optB88-vdW and 0.16 (18%) in RPBE. On average rev-vdW-DF2 put the 7 from the gas 0.56 eV (77%) too low, the 5 splittings on the surface 0.29 eV (31%) too low and the 3 recombinations 0.28 eV (22%) too high. In rev-vdW-DF2, 29 differences between them of over 0.2 eV (0.87 on average) were 58% off, and 86% had the right sign. So rev-vdW-DF2 missed our pass mark (0.2 eV and 25%, with differences under 50% off and 85% right in sign). RPBE met it. Trends between faces are barely tested. No measured case had a halogen, a precursor or a large ligand, or was on Mo or a silicide.", "Against 9 binding energies of H, O and small molecules on Ru, Rh and Ir, derived from measurements, the mean absolute error was 0.33 eV (29% of the mean size) in rev-vdW-DF2, 0.49 (43%) in r²SCAN+rVV10, 0.33 (29%) in optB88-vdW and 0.29 (25%) in RPBE. In rev-vdW-DF2, all of them were too strong. RPBE's error is mostly that of NH₃ and two alkanes, which it binds too weakly or not at all. In rev-vdW-DF2, 7 differences between them of over 0.2 eV (0.61 on average) were 25% off, and 100% had the right sign. So rev-vdW-DF2 missed our pass mark (0.2 eV and 25%, with differences under 50% off and 85% right in sign). Trends between faces are barely tested. No measured case had a halogen, a precursor or a large ligand, or was on Mo or a compound."], "this_network": {"fragments": 95, "steps": {"with a saddle": 126, "with no saddle on their lowest proposed path": 3, "with an estimated top": 6}, "layers": 13}, "how_steps_are_given": "Each functional's list is the reaction energy and the barrier (electronic, in eV), and log10 of the rate constant per second at 200, 300 and 400 °C. All are for the bare face, and count from reactants that lie apart, so crowding changes them. A rate is the constant times each reactant's coverage, and a landing's is for one site at its dose's pressure. The bonds and the prefactor are rev-vdW-DF2's, and the prefactor goes with the electronic barrier at 300 °C. The lists of fastest steps rank only scissions, chosen transfers and desorption, and not additions or most other reverse steps, which may be faster.", "cycle": {"simulation": "rev-vdW-DF2's at 375 °C", "outcome": "self-limited growth", "its last cycle's balance for each Ru atom, to two figures, without traces but with side reactions, which an endless supply of gas can make huge": "Ru(EtCp)(dmpd)(g) + 2e+07 HCOOH(g) → Ru(s) + 2e+07 CO2(g) + 31000 CO(g) + 2e+07 H2(g) + 31000 H2O(g)", "route": "One closed route along that cycle's net flows, for one unit of Ru. Others run beside it, so its net reaction needn't be the balance.", "net": {"reaction": "Ru(EtCp)(dmpd)(g) + 14 HCOOH(g) → Ru(s) + 28 CO(g) + 24 H2(g)", "electronic energy, and free energy at 200, 300 and 400 °C with each gas at 1 bar, in eV": {"rev-vdW-DF2": [35.37, 4.66, -0.44, -5.58], "r²SCAN+rVV10": [38.64, 7.93, 2.83, -2.31], "optB88-vdW": [32.92, 2.22, -2.89, -8.03], "RPBE": [30.07, -0.63, -5.74, -10.88]}, "agreement": "The functionals disagree on the sign at 300 °C, where they differ by up to 8.57 eV, or 288% of its mean size.", "by_other_methods": {"about": "Enthalpy at 298 K, partly from measurement. The gases and the solid's free atoms are in each method, in Gaussians, with rev-vdW-DF2's vibrations. The atoms condense by their elements' measured enthalpies of sublimation (CRC Handbook, 2000), and a compound forms from its elements in rev-vdW-DF2. It has no spin–orbit coupling, whose lowering of a heavy atom would put deposition further downhill. No rate or simulation uses it. Against the tabulated enthalpies of 12 reductions of gaseous halides and oxides by H₂, the mean absolute error was 0.46 eV (20% of the mean size) in ωB97M-V, 0.55 (23%) in ωB97M(2) and 0.35 (15%) in CCSD(T). So ωB97M-V missed our pass mark (0.5 eV and 15%). On the 26 reactions by which the slabs' methods were checked, the mean absolute error was 0.72 eV (21% of the mean size) in ωB97M-V, 0.85 (25%) in ωB97M(2) and 0.32 (9.4%) in CCSD(T). On the 3 that burn ligands, the mean absolute error was 1.68 eV (2.7% of the mean size) in ωB97M-V, 1.68 (2.7%) in ωB97M(2) and 0.32 (2.1%) in CCSD(T) (on the 1 that gave a value). No scored case had Rh or Ir.", "enthalpy_at_25_°C_eV": {"CCSD(T)": 20.87, "ωB97M-V": 22.64, "ωB97M(2)": 22.37}}}, "doses": [{"dose": "Ru(EtCp)(dmpd)", "sum": "Ru(EtCp)(dmpd)(g) → Ru(s) + CCHCHC* + 9 H2(g) + 10 C*", "steps": [{"step": "Ru(EtCp)(dmpd)(g) → Ru(EtCp)(dmpd)*", "rev-vdW-DF2": [-1.8, 0.0, 3.7, 3.6, 3.6], "r²SCAN+rVV10": [-2.29, 0.0, 3.7, 3.6, 3.6], "optB88-vdW": [-1.74, 0.0, 3.7, 3.6, 3.6], "RPBE": [0.75, 0.75, -8.8, -7.5, -6.5]}, {"step": "Ru(EtCp)(dmpd)* → Ru(cyclo[C(CHCH3)CHCHCHCH])(dmpd)* + H*", "rev-vdW-DF2": [-3.06, 0.34, 10.5, 10.9, 11.2], "r²SCAN+rVV10": [-3.33, 0.36, 10.3, 10.8, 11.1], "optB88-vdW": [-2.86, 0.5, 8.8, 9.5, 10.0], "RPBE": [-1.83, 0.3, 10.9, 11.2, 11.5], "bonds_at_the_saddle": "C–H 1.47 Å", "log10_prefactor": 13.9}, {"step": "Ru(cyclo[C(CHCH3)CHCHCHCH])(dmpd)* → Ru(dmpd)* + cyclo[C(CHCH3)CHCHCHCH]*", "rev-vdW-DF2": [-1.03, 0.37, 9.7, 10.2, 10.6], "r²SCAN+rVV10": [-1.13, 9.2, 9.8, 10.2], "optB88-vdW": [-0.98, 0.45, 8.8, 9.4, 9.9], "RPBE": [-1.15, 9.2, 9.8, 10.2], "bonds_at_the_saddle": "Ru–C 2.52 Å", "log10_prefactor": 13.4}, {"step": "Ru(dmpd)* → Ru* + dmpd*", "note": "Its lowest proposed path had no saddle. Any further barrier is the height of a pose on that path over the lowest one.", "rev-vdW-DF2": [-0.09, 9.2, 9.9, 10.4], "r²SCAN+rVV10": [-0.05, 0.47, 8.6, 9.4, 9.9], "optB88-vdW": [0.02, 0.47, 8.7, 9.4, 10.0], "RPBE": [0.01, 0.58, 7.5, 8.4, 9.1], "log10_prefactor": 13.5}, {"step": "dmpd* → CH3C(CH2)CC(CH2)CH3* + H*", "rev-vdW-DF2": [0.29, 11.2, 11.5, 11.8], "r²SCAN+rVV10": [-0.45, 0.31, 10.9, 11.4, 11.7], "optB88-vdW": [-0.39, 0.34, 10.7, 11.2, 11.5], "RPBE": [-0.42, 0.33, 10.8, 11.2, 11.6], "bonds_at_the_saddle": "C–H 1.63 Å", "log10_prefactor": 14.1}, {"step": "CH3C(CH2)CC(CH2)CH3* → CH3C(CH)CC(CH2)CH3* + H*", "rev-vdW-DF2": [-0.51, 0.24, 11.6, 11.9, 12.2], "r²SCAN+rVV10": [-0.66, 0.24, 11.6, 11.9, 12.1], "optB88-vdW": [-0.36, 0.27, 11.3, 11.7, 11.9], "RPBE": [-0.45, 0.27, 11.3, 11.7, 11.9], "bonds_at_the_saddle": "C–H 1.58 Å", "log10_prefactor": 14.0}, {"step": "CH3C(CH)CC(CH2)CH3* → CH3C(CH)CC(CH)CH3* + H*", "rev-vdW-DF2": [-0.42, 0.43, 10.0, 10.7, 11.1], "r²SCAN+rVV10": [-0.48, 0.47, 9.6, 10.3, 10.8], "optB88-vdW": [-0.37, 0.46, 9.7, 10.4, 10.9], "RPBE": [0.5, 9.3, 10.1, 10.6], "bonds_at_the_saddle": "C–H 1.54 Å", "log10_prefactor": 14.5}, {"step": "CH3C(CH)CC(CH)CH3* → CH3C(C)CC(CH)CH3* + H*", "rev-vdW-DF2": [-0.3, 0.63, 8.2, 9.1, 9.8], "r²SCAN+rVV10": [-0.34, 0.67, 7.8, 8.8, 9.5], "optB88-vdW": [-0.24, 0.67, 7.7, 8.8, 9.5], "RPBE": [-0.24, 0.7, 7.4, 8.5, 9.3], "bonds_at_the_saddle": "C–H 1.66 Å", "log10_prefactor": 14.7}, {"step": "cyclo[C(CHCH3)CHCHCHCH]* → cyclo[C(CHCH2)CHCHCHCH]* + H*", "rev-vdW-DF2": [-0.44, 0.32, 10.7, 11.1, 11.4], "r²SCAN+rVV10": [-0.5, 0.31, 10.8, 11.2, 11.5], "optB88-vdW": [-0.39, 9.7, 10.3, 10.7], "RPBE": [-0.25, 0.45, 9.3, 9.9, 10.4], "bonds_at_the_saddle": "C–H 1.48 Å", "log10_prefactor": 13.9}, {"step": "cyclo[C(CHCH2)CHCHCHCH]* → cyclo[C(CHCH)CHCHCHCH]* + H*", "rev-vdW-DF2": [-0.28, 0.42, 9.8, 10.4, 10.8], "r²SCAN+rVV10": [-0.37, 0.43, 9.7, 10.3, 10.8], "optB88-vdW": [-0.18, 0.47, 9.3, 10.0, 10.5], "RPBE": [-0.22, 0.47, 9.3, 10.0, 10.5], "bonds_at_the_saddle": "C–H 1.63 Å", "log10_prefactor": 14.1}, {"step": "CH3C(C)CC(CH)CH3* → CH3C(C)CH* + CH3CC*", "rev-vdW-DF2": [-0.5, 0.79, 5.6, 7.0, 8.0], "r²SCAN+rVV10": [-0.58, 0.81, 5.4, 6.8, 7.8], "optB88-vdW": [0.89, 4.6, 6.1, 7.2], "RPBE": [-0.58, 0.91, 4.3, 5.9, 7.1], "bonds_at_the_saddle": "C–C 1.92 Å", "log10_prefactor": 13.9}, {"step": "cyclo[C(CHCH)CHCHCHCH]* → cyclo[C(CHC)CHCHCHCH]* + H*", "rev-vdW-DF2": [-0.42, 0.4, 10.0, 10.6, 11.0], "r²SCAN+rVV10": [-0.48, 0.4, 10.1, 10.6, 11.0], "optB88-vdW": [-0.33, 0.46, 9.3, 10.0, 10.5], "RPBE": [-0.38, 0.44, 9.5, 10.2, 10.7], "bonds_at_the_saddle": "C–H 1.61 Å", "log10_prefactor": 14.1}, {"step": "cyclo[C(CHC)CHCHCHCH]* → CHCHCHCHCCHC*", "rev-vdW-DF2": [0.11, 0.82, 5.0, 6.3, 7.3], "r²SCAN+rVV10": [0.05, 0.84, 4.7, 6.1, 7.1], "optB88-vdW": [0.16, 0.9, 4.1, 5.6, 6.7], "RPBE": [0.21, 0.91, 4.0, 5.5, 6.6], "bonds_at_the_saddle": "C–C 1.87 Å", "log10_prefactor": 13.5}, {"step": "CHCHCHCHCCHC* → CCHCHCHCCHC* + H*", "rev-vdW-DF2": [-0.68, 0.22, 12.1, 12.4, 12.6], "r²SCAN+rVV10": [-0.8, 0.2, 12.4, 12.6, 12.7], "optB88-vdW": [-0.57, 0.32, 11.0, 11.5, 11.8], "RPBE": [-0.68, 0.25, 11.8, 12.1, 12.3], "bonds_at_the_saddle": "C–H 1.46 Å", "log10_prefactor": 14.3}, {"step": "CCHCHCHCCHC* → CCHCCHCHCC* + H*", "rev-vdW-DF2": [0.11, 0.89, 5.3, 6.7, 7.8], "r²SCAN+rVV10": [0.07, 0.88, 5.4, 6.8, 7.8], "optB88-vdW": [0.15, 0.95, 4.7, 6.2, 7.3], "RPBE": [0.16, 0.98, 4.3, 5.9, 7.0], "bonds_at_the_saddle": "C–H 1.69 Å", "log10_prefactor": 14.5}, {"step": "CCHCCHCHCC* → CHCCHCHCC* + C*", "rev-vdW-DF2": [-0.64, 0.95, 3.9, 5.6, 6.8], "r²SCAN+rVV10": [-0.74, 0.95, 3.9, 5.6, 6.8], "optB88-vdW": [-0.55, 1.06, 2.8, 4.7, 6.0], "RPBE": [-0.55, 0.97, 3.7, 5.4, 6.6], "bonds_at_the_saddle": "C–C 1.79 Å", "log10_prefactor": 13.9}, {"step": "CHCCHCHCC* → CCHCHCC* + CH*", "rev-vdW-DF2": [-0.53, 0.98, 3.7, 5.5, 6.8], "r²SCAN+rVV10": [-0.61, 1.02, 3.3, 5.2, 6.5], "optB88-vdW": [-0.51, 1.03, 3.2, 5.0, 6.4], "RPBE": [-0.65, 0.9, 4.6, 6.2, 7.4], "bonds_at_the_saddle": "C–C 1.86 Å", "log10_prefactor": 14.1}, {"step": "CH3C(C)CH* → CH3CC* + CH*", "rev-vdW-DF2": [-0.68, 0.59, 7.0, 8.0, 8.8], "r²SCAN+rVV10": [-0.74, 0.63, 6.6, 7.7, 8.5], "optB88-vdW": [-0.68, 0.64, 6.5, 7.6, 8.4], "RPBE": [-0.66, 0.66, 6.3, 7.4, 8.2], "bonds_at_the_saddle": "C–C 1.84 Å", "log10_prefactor": 13.2}, {"step": "CCHCHCC* → CCHCHC* + C*", "rev-vdW-DF2": [-1.15, 0.76, 5.2, 6.5, 7.5], "r²SCAN+rVV10": [-1.35, 0.71, 5.7, 7.0, 7.9], "optB88-vdW": [-0.95, 0.93, 3.5, 5.1, 6.3], "RPBE": [-0.91, 0.91, 3.6, 5.2, 6.4], "bonds_at_the_saddle": "C–C 1.83 Å", "log10_prefactor": 13.3}, {"step": "CH3CC* → CH3C* + C*", "times": "2", "rev-vdW-DF2": [-0.88, 0.58, 7.5, 8.5, 9.3], "r²SCAN+rVV10": [-1.04, 0.55, 7.8, 8.8, 9.5], "optB88-vdW": [-0.75, 0.69, 6.4, 7.6, 8.5], "RPBE": [-0.71, 0.67, 6.7, 7.8, 8.7], "bonds_at_the_saddle": "C–C 1.88 Å", "log10_prefactor": 13.7}, {"step": "CH3C* → CH2C* + H*", "times": "2", "rev-vdW-DF2": [0.04, 0.61, 7.1, 8.0, 8.7], "r²SCAN+rVV10": [-0.03, 0.6, 7.2, 8.1, 8.8], "optB88-vdW": [0.12, 0.67, 6.4, 7.5, 8.2], "RPBE": [0.21, 0.72, 5.9, 7.1, 7.9], "bonds_at_the_saddle": "C–H 1.66 Å", "log10_prefactor": 13.4}, {"step": "CH2C* → CHC* + H*", "times": "2", "rev-vdW-DF2": [-0.31, 0.39, 10.2, 10.7, 11.1], "r²SCAN+rVV10": [0.37, 10.4, 10.9, 11.2], "optB88-vdW": [-0.2, 0.46, 9.4, 10.0, 10.5], "RPBE": [-0.21, 0.46, 9.4, 10.1, 10.5], "bonds_at_the_saddle": "C–H 1.52 Å", "log10_prefactor": 14.1}, {"step": "CHC* → CH* + C*", "times": "2", "rev-vdW-DF2": [-1.05, 0.52, 7.7, 8.6, 9.2], "r²SCAN+rVV10": [-1.2, 0.52, 7.7, 8.6, 9.2], "optB88-vdW": [-0.97, 0.58, 7.0, 8.1, 8.8], "RPBE": [-0.96, 0.55, 7.3, 8.3, 9.0], "bonds_at_the_saddle": "C–C 1.92 Å", "log10_prefactor": 13.2}, {"step": "CH* → C* + H*", "times": "4", "rev-vdW-DF2": [-0.12, 0.9, 5.1, 6.6, 7.6], "r²SCAN+rVV10": [-0.23, 0.88, 5.3, 6.8, 7.8], "optB88-vdW": [-0.03, 1.01, 4.0, 5.7, 6.8], "RPBE": [-0.03, 0.97, 4.4, 6.0, 7.1], "bonds_at_the_saddle": "C–H 1.47 Å", "log10_prefactor": 14.5}, {"step": "2 H* → H2*, with no saddle by assumption", "times": "9", "note": "Many starts of H2* fell apart as they relaxed on the learned potential PET-MAD, so the simulation lets it split and rejoin with no saddle, beside any path that has one. DFT didn't test that.", "reaction_energy_eV": {"rev-vdW-DF2": 0.81, "r²SCAN+rVV10": 0.92, "optB88-vdW": 0.74, "RPBE": 0.74}}, {"step": "H2* → H2(g)", "times": "9", "rev-vdW-DF2": [0.53, 0.53, 9.0, 9.9, 10.5], "r²SCAN+rVV10": [0.68, 0.68, 7.4, 8.6, 9.4], "optB88-vdW": [0.47, 0.47, 9.6, 10.4, 10.9], "RPBE": [0.32, 0.32, 11.3, 11.8, 12.1], "log10_prefactor": 14.6}, {"step": "Ru* → Ru(s)", "reaction_energy_eV": {"rev-vdW-DF2": -0.82, "r²SCAN+rVV10": -0.86, "optB88-vdW": -0.75, "RPBE": -0.7}}]}, {"dose": "HCOOH", "sum": "CCHCHC* + 14 HCOOH(g) + 10 C* → 28 CO(g) + 15 H2(g)", "steps": [{"step": "CCHCHC* → 2 CHC*", "rev-vdW-DF2": [0.2, 1.47, -1.1, 1.5, 3.4], "r²SCAN+rVV10": [0.11, 1.52, -1.6, 1.1, 3.0], "optB88-vdW": [0.28, 1.5, -1.4, 1.2, 3.1], "RPBE": [0.21, 1.53, -1.7, 1.0, 2.9], "bonds_at_the_saddle": "C–C 2.02 Å", "log10_prefactor": 14.5}, {"step": "HCOOH(g) → HCOOH*", "times": "14", "rev-vdW-DF2": [-1.08, 0.0, 5.1, 5.0, 5.0], "r²SCAN+rVV10": [-1.36, 0.0, 5.1, 5.0, 5.0], "optB88-vdW": [-1.06, 0.0, 5.1, 5.0, 5.0], "RPBE": [0.0, 0.0, -0.2, -0.1, 0.1]}, {"step": "HCOOH* → COOH* + H*", "times": "14", "rev-vdW-DF2": [-0.79, 0.09, 13.0, 13.1, 13.1], "r²SCAN+rVV10": [-0.85, 0.06, 13.0, 13.1, 13.1], "optB88-vdW": [-0.7, 0.17, 12.5, 12.7, 12.8], "RPBE": [-0.85, 0.04, 13.0, 13.1, 13.1], "bonds_at_the_saddle": "C–H 1.34 Å", "log10_prefactor": 13.9}, {"step": "COOH* → CO* + OH*", "times": "14", "rev-vdW-DF2": [-1.0, 0.55, 8.4, 9.4, 10.2], "r²SCAN+rVV10": [-1.09, 0.59, 8.0, 9.1, 9.9], "optB88-vdW": [-0.99, 0.47, 9.3, 10.1, 10.8], "RPBE": [-0.98, 0.36, 10.5, 11.1, 11.6], "bonds_at_the_saddle": "C–O 1.68 Å", "log10_prefactor": 14.3}, {"step": "CHC* → CH* + C*", "times": "2", "values": "as above"}, {"step": "OH* + C* → COH*", "times": "12", "rev-vdW-DF2": [0.77, 1.79, -5.8, -2.5, -0.2], "r²SCAN+rVV10": [0.98, 2.01, -8.2, -4.5, -1.9], "optB88-vdW": [0.73, 1.74, -5.4, -2.1, 0.2], "RPBE": [0.52, 1.57, -3.6, -0.6, 1.4], "bonds_at_the_saddle": "C–O 1.99 Å", "log10_prefactor": 13.2}, {"step": "COH* → CO* + H*", "times": "12", "rev-vdW-DF2": [-0.59, 0.97, 4.7, 6.2, 7.3], "r²SCAN+rVV10": [-0.64, 1.03, 4.1, 5.7, 6.8], "optB88-vdW": [-0.6, 1.02, 4.2, 5.8, 6.9], "RPBE": [-0.6, 1.04, 3.9, 5.6, 6.7], "bonds_at_the_saddle": "O–H 1.34 Å", "log10_prefactor": 14.7}, {"step": "OH* → H* + O*", "times": "2", "rev-vdW-DF2": [-0.59, 0.73, 6.9, 7.9, 8.7], "r²SCAN+rVV10": [-0.61, 0.83, 5.9, 7.1, 8.0], "optB88-vdW": [-0.55, 0.77, 6.4, 7.6, 8.4], "RPBE": [-0.6, 0.74, 6.8, 7.8, 8.6], "bonds_at_the_saddle": "O–H 1.35 Å", "log10_prefactor": 14.4}, {"step": "CH* + O* → HCO*", "times": "2", "rev-vdW-DF2": [1.33, 1.9, -7.3, -3.7, -1.2], "r²SCAN+rVV10": [1.44, 2.04, -8.8, -5.0, -2.3], "optB88-vdW": [1.26, 1.81, -6.4, -3.0, -0.6], "RPBE": [1.3, 1.89, -7.3, -3.7, -1.2], "bonds_at_the_saddle": "C–O 1.90 Å", "log10_prefactor": 12.9}, {"step": "HCO* → CO* + H*", "times": "2", "rev-vdW-DF2": [-0.67, 0.53, 9.0, 9.8, 10.4], "r²SCAN+rVV10": [-0.71, 0.48, 9.5, 10.3, 10.8], "optB88-vdW": [-0.6, 0.59, 8.3, 9.2, 9.9], "RPBE": [-0.81, 0.52, 9.1, 9.9, 10.5], "bonds_at_the_saddle": "C–H 1.49 Å", "log10_prefactor": 14.5}, {"step": "CO* → CO(g)", "times": "28", "rev-vdW-DF2": [2.19, 2.19, -6.9, -2.9, -0.2], "r²SCAN+rVV10": [2.37, 2.37, -8.8, -4.5, -1.5], "optB88-vdW": [2.07, 2.07, -5.6, -1.8, 0.7], "RPBE": [1.63, 1.63, -0.9, 2.0, 4.0], "log10_prefactor": 16.3}, {"step": "2 H* → H2*, with no saddle by assumption", "times": "15", "values": "as above"}, {"step": "H2* → H2(g)", "times": "15", "values": "as above"}]}]}, "competing_reactions": {"fastest_steps_of_each_reactant_and_ligand": {"Ru(EtCp)(dmpd)*": [{"step": "Ru(EtCp)(dmpd)* → Ru(cyclo[C(CHCH3)CHCHCHCH])(dmpd)* + H*", "values": "as above"}, {"step": "Ru(EtCp)(dmpd)* → Ru(EtCp)* + dmpd*", "note": "Its top isn't a converged saddle, but is held where a learned potential's was.", "rev-vdW-DF2": [-3.43, 0.49, 8.2, 9.0, 9.6], "r²SCAN+rVV10": [-3.63, 0.44, 8.8, 9.5, 10.0], "optB88-vdW": [-3.33, 0.52, 8.0, 8.8, 9.4], "RPBE": [-3.06, 0.54, 7.7, 8.7, 9.3], "log10_prefactor": 13.4}, {"step": "Ru(EtCp)(dmpd)* → Ru(CH3C(CH2)CC(CH2)CH3)(EtCp)* + H*", "rev-vdW-DF2": [-3.09, 0.87, 6.5, 7.9, 8.9], "r²SCAN+rVV10": [-3.3, 0.92, 6.0, 7.5, 8.5], "optB88-vdW": [-2.87, 0.96, 5.6, 7.1, 8.2], "RPBE": [-2.33, 0.74, 7.9, 9.0, 9.8], "bonds_at_the_saddle": "C–H 1.60 Å", "log10_prefactor": 15.5}, {"step": "Ru(EtCp)(dmpd)* → Ru(EtCp)(dmpd)(g)", "rev-vdW-DF2": [1.8, 1.8, -1.7, 1.8, 4.1], "r²SCAN+rVV10": [2.29, 2.29, -6.8, -2.5, 0.5], "optB88-vdW": [1.74, 1.74, -1.1, 2.2, 4.6], "RPBE": [-0.75, 0.0, 13.0, 13.1, 13.1], "log10_prefactor": 17.6}], "HCOOH*": [{"step": "HCOOH* → COOH* + H*", "values": "as above"}, {"step": "HCOOH* → HCOO* + H*", "rev-vdW-DF2": [-1.04, 0.43, 11.5, 12.1, 12.5], "r²SCAN+rVV10": [-1.08, 0.55, 10.2, 11.0, 11.6], "optB88-vdW": [-1.08, 0.4, 11.8, 12.3, 12.7], "RPBE": [-1.32, 0.07, 13.0, 13.1, 13.1], "bonds_at_the_saddle": "O–H 1.33 Å", "log10_prefactor": 15.9}, {"step": "HCOOH* → HCO* + OH*", "rev-vdW-DF2": [-1.13, 0.24, 11.3, 11.7, 12.0], "r²SCAN+rVV10": [-1.23, 0.3, 10.6, 11.2, 11.5], "optB88-vdW": [-1.1, 0.21, 11.6, 12.0, 12.2], "RPBE": [-1.01, 0.12, 12.6, 12.8, 12.9], "bonds_at_the_saddle": "C–O 1.92 Å", "log10_prefactor": 13.8}, {"step": "HCOOH* → HCOOH(g)", "rev-vdW-DF2": [1.08, 1.08, 6.8, 8.7, 10.1], "r²SCAN+rVV10": [1.36, 1.36, 3.8, 6.3, 8.0], "optB88-vdW": [1.06, 1.06, 7.0, 8.9, 10.1], "RPBE": [0.0, 0.0, 13.0, 13.1, 13.1], "log10_prefactor": 18.2}], "dmpd*": [{"step": "dmpd* → CH3C(CH2)CC(CH2)CH3* + H*", "values": "as above"}], "(EtCp)*": [{"step": "(EtCp)* → cyclo[C(CHCH3)CHCHCHCH]* + H*", "rev-vdW-DF2": [-0.62, 0.0, 13.0, 13.1, 13.1], "r²SCAN+rVV10": [-0.72, 0.0, 13.0, 13.1, 13.1], "optB88-vdW": [-0.56, 0.07, 13.0, 13.1, 13.1], "RPBE": [-0.52, 0.06, 13.0, 13.1, 13.1], "bonds_at_the_saddle": "C–H 1.44 Å", "log10_prefactor": 13.1}, {"step": "(EtCp)* → cyclo[C(CH2CH2)CHCHCHCH]* + H*", "rev-vdW-DF2": [-0.31, 0.46, 9.1, 9.7, 10.1], "r²SCAN+rVV10": [-0.39, 0.47, 9.0, 9.6, 10.1], "optB88-vdW": [-0.23, 0.55, 8.1, 8.9, 9.5], "RPBE": [-0.12, 0.64, 7.1, 8.1, 8.7], "bonds_at_the_saddle": "C–H 1.56 Å", "log10_prefactor": 13.7}]}, "the_precursor_alone": {"about": "One dose and purge of the precursor on the clean face at 400 °C, in rev-vdW-DF2's simulation.", "gases_given_off_less_taken_up_per_nm2": {"H2(g)": 5.0, "Ru(EtCp)(dmpd)(g)": -0.59}, "left_on_each_nm2": {"C*": 4.1, "CCHCHC*": 0.59, "CCHCHCC*": 0.31, "C2*": 0.071}, "one_of_its_routes": "Ru(EtCp)(dmpd)(g) → Ru(s) + CCHCHCC* + CCHCHC* + 8 H2(g) + 5 C*", "steps": [{"step": "Ru(EtCp)(dmpd)(g) → Ru(EtCp)(dmpd)*", "values": "as above"}, {"step": "Ru(EtCp)(dmpd)* → Ru(cyclo[C(CHCH3)CHCHCHCH])(dmpd)* + H*", "values": "as above"}, {"step": "Ru(cyclo[C(CHCH3)CHCHCHCH])(dmpd)* → Ru(dmpd)* + cyclo[C(CHCH3)CHCHCHCH]*", "values": "as above"}, {"step": "Ru(dmpd)* → Ru* + dmpd*", "values": "as above"}, {"step": "dmpd* → CH3C(CH2)CC(CH2)CH3* + H*", "values": "as above"}, {"step": "CH3C(CH2)CC(CH2)CH3* → CH3C(CH)CC(CH2)CH3* + H*", "values": "as above"}, {"step": "CH3C(CH)CC(CH2)CH3* → CH3C(CH)CC(CH)CH3* + H*", "values": "as above"}, {"step": "CH3C(CH)CC(CH)CH3* → CH3C(C)CC(CH)CH3* + H*", "values": "as above"}, {"step": "cyclo[C(CHCH3)CHCHCHCH]* → cyclo[C(CHCH2)CHCHCHCH]* + H*", "values": "as above"}, {"step": "cyclo[C(CHCH2)CHCHCHCH]* → cyclo[C(CHCH)CHCHCHCH]* + H*", "values": "as above"}, {"step": "CH3C(C)CC(CH)CH3* → CH3C(C)CH* + CH3CC*", "values": "as above"}, {"step": "cyclo[C(CHCH)CHCHCHCH]* → cyclo[C(CHC)CHCHCHCH]* + H*", "values": "as above"}, {"step": "cyclo[C(CHC)CHCHCHCH]* → CHCHCHCHCCHC*", "values": "as above"}, {"step": "CHCHCHCHCCHC* → CCHCHCHCCHC* + H*", "values": "as above"}, {"step": "CCHCHCHCCHC* → CCHCCHCHCC* + H*", "values": "as above"}, {"step": "CCHCCHCHCC* → CHCCHCHCC* + C*", "values": "as above"}, {"step": "CHCCHCHCC* → CCHCHCC* + CH*", "values": "as above"}, {"step": "CH3C(C)CH* → CH3CC* + CH*", "values": "as above"}, {"step": "CH3CC* → CH3C* + C*", "times": "2", "values": "as above"}, {"step": "CH3C* → CH2C* + H*", "times": "2", "values": "as above"}, {"step": "CH2C* → CHC* + H*", "times": "2", "values": "as above"}, {"step": "2 CHC* → CCHCHC*", "rev-vdW-DF2": [-0.2, 1.27, -0.8, 1.6, 3.3], "r²SCAN+rVV10": [-0.11, 1.41, -2.3, 0.4, 2.2], "optB88-vdW": [-0.28, 1.22, -0.3, 2.0, 3.6], "RPBE": [-0.21, 1.32, -1.3, 1.1, 2.9], "bonds_at_the_saddle": "C–C 2.02 Å", "log10_prefactor": 12.8}, {"step": "CH* → C* + H*", "times": "2", "values": "as above"}, {"step": "2 H* → H2*, with no saddle by assumption", "times": "8", "values": "as above"}, {"step": "H2* → H2(g)", "times": "8", "values": "as above"}, {"step": "Ru* → Ru(s)", "values": "as above"}]}, "by_thermodynamics": {"about": "Each reactant's most favourable overall reaction by itself or with the film, whatever its rate, among the calculated solids and this network's gases, by rev-vdW-DF2's free energy at 300 °C.", "Ru(EtCp)(dmpd)": {"reaction": "Ru(EtCp)(dmpd)(g) → Ru(s) + 9 C(s) + 5 CH4(g)", "electronic energy, and free energy at 200, 300 and 400 °C with each gas at 1 bar, in eV": {"rev-vdW-DF2": [-5.27, -7.92, -8.41, -8.88], "r²SCAN+rVV10": [-5.35, -8.01, -8.5, -8.97], "optB88-vdW": [-5.42, -8.07, -8.56, -9.03], "RPBE": [-4.61, -7.27, -7.76, -8.23]}, "agreement": "The functionals agree on the sign at 300 °C, where they differ by up to 0.80 eV, or 10% of its mean size."}, "HCOOH": {"reaction": "HCOOH(g) → 3/4 CO2(g) + 1/4 CH4(g) + 1/2 H2O(g)", "electronic energy, and free energy at 200, 300 and 400 °C with each gas at 1 bar, in eV": {"rev-vdW-DF2": [-0.48, -0.78, -0.84, -0.9], "r²SCAN+rVV10": [-0.51, -0.81, -0.87, -0.93], "optB88-vdW": [-0.5, -0.8, -0.86, -0.92], "RPBE": [-0.62, -0.92, -0.98, -1.04]}, "agreement": "The functionals agree on the sign at 300 °C, where they differ by up to 0.14 eV, or 16% of its mean size."}}, "decomposition_in_the_gas": {"method": "Single points in Gaussian bases in our DFT code, on PBE0-D3(BJ) structures, for the single steps that a search with the learned potential OrbMol-v2 found likeliest. Saddles have transition-state theory's rates, and bonds that break without one a ceiling, from rejoining at every collision. The rates are for 10 Pa of the vapour in 100 Pa of N2, and are forward ones alone, so less is lost where the products rejoin. Surfaces, chains and routes of several steps aren't counted, and can be far faster. Against 5 measured rates of silanes' and aluminium alkyls' eliminations at high pressure, the rates were off by a mean factor of 18.1 in ωB97M-V, 19.8 in PBE0-D3(BJ) and 86.0 in r²SCAN-D4. As free-energy barriers, in ωB97M-V, 8 differences between them of over 0.2 eV (0.68 on average) were 29% off, and 100% had the right sign. So ωB97M-V missed our pass mark (tenfold, with differences under 50% off and 85% right in sign). No transition metal's rate was checked, nor the slowing at low pressure. These rates aren't in the simulation.", "Ru(EtCp)(dmpd)": {"fastest_at_400_°C": "Ru(EtCp)(dmpd) → Ru(cyclo[C(CH2)CHCHCHCH])(dmpd) + CH3", "log10 of a ceiling on the calculated channels' forward rate per second at 200, 300 and 400 °C": {"ωB97M-V": [-18.6, -11.9, -7.2], "PBE0-D3(BJ)": [-16.9, -10.5, -6.0], "r²SCAN-D4": [-13.4, -7.6, -3.6], "ωB97M(2)": [-18.8, -12.1, -7.4]}}, "HCOOH": {"fastest_at_400_°C": "HCOOH → H2O + CO", "log10 of the calculated channels' forward rate per second at 200, 300 and 400 °C": {"ωB97M-V": [-18.4, -13.1, -9.4], "PBE0-D3(BJ)": [-18.0, -12.8, -9.1], "r²SCAN-D4": [-16.7, -11.7, -8.2], "ωB97M(2)": [-18.3, -13.0, -9.3], "CCSD(T)": [-18.4, -13.1, -9.3]}}}}, "simulated_growth": {"about": "Simulated every 25 °C. Growth is the metal's atoms a nm² in the last cycle, and counts from 0.15. It's unlimited, as in chemical vapour deposition, if it's over 30 or if a dose of the precursor by itself still deposits over a quarter as much after 200 to 1,900 s of it, on the shared steps, which lack any traps or routes that this cycle's add. That deposit may then still be changing, by tenfold or more. What one reactant deposits otherwise is named at about that share, and etching is a net loss of the metal. Such rates assume an endless supply of gas. Self-limited growth needn't be saturated, since the cycle may clear the residues that stop a reactant by itself. A window is where growth is self-limited, the metal's share of the deposit is within 9 at.% of the film's, the precursor doesn't go on depositing with its residues, and no foreign solid is named. One is named only if it's favoured at the end of every dose (in unlimited growth, of the precursor's), among the elements and the incomplete set of compounds, nearly all binary, that were calculated. The face also has to hold over one atom a nm² of each of its foreign elements, even if only in whole ligands, so a solid may be favoured within a window too. Of several, the one that gains most for each of its atoms is named, though another may be more stable. All four functionals put every checked deposition from a halide, a carbonyl or RuO4 too far uphill, by about half of its enthalpy's mean size, so a lack of growth, or etching, may be false even where they agree.", "doubt": "The precursor's carbon has no sink in the model's main runs, so any that stays shuts the face, and limits the growth by assumption. A lack of deposition by the precursor alone, or a window's upper end, is therefore no sign that it's stable. In the other limit, if its carbon can also become graphite with no barrier, which may be too easy, the precursor alone first goes on depositing at 300 °C in rev-vdW-DF2. Only bare C atoms and chains become graphite, so any other fragments can jam the face, and delay that by over 100 K. Whether rev-vdW-DF2 has a window rests on which adsorbates are assumed to crowd each other.", "rev-vdW-DF2": {"outcomes": {"50 to 275 °C": "no growth of Ru, with solid C favoured", "300 °C": "self-limited growth, with solid C favoured", "325 to 650 °C": "self-limited growth"}, "°C": [100, 150, 200, 250, 300, 350, 400], "Ru in a cycle": [0, 0, 0, 0, 0.26, 0.48, 0.51], "Ru from the precursor alone, with no sink for its carbon": [0, 0, 0, 0, 0, 0, 0], "Ru from the precursor alone, if its residues can form solids, and its carbon graphite, with no barrier": [0, 0.03, 0, 0, 0.2, 5.8, 49], "C left in broken ligands by its first dose": [18, 17, 14, 11, 9.8, 8.9, 8.3], "at_275_°C_where_the_cycles_give_no_growth": {"left_on_each_nm2": {"O*": 8.1, "CCHCHC*": 4.1, "CCHCHCCHC*": 0.23}, "most_limiting_step": "C* + O* → CO*, in the dose and purge of HCOOH. Its barrier on the bare face is 2.29 eV. Made ten times faster both ways, it raises the growth a few cycles later from 0.017 to 0.038, the most of 46 tried that pile up no residue. Over the last 20 of 200 more cycles the mean growth is 0.038 with that haste, and 0.017 without."}}, "r²SCAN+rVV10": {"outcomes": {"50 to 325 °C": "no growth of Ru, with solid C favoured", "350 to 375 °C": "self-limited growth, with solid C favoured", "400 to 650 °C": "self-limited growth"}, "°C": [100, 150, 200, 250, 300, 350, 400], "Ru in a cycle": [0, 0, 0, 0, 0.0065, 0.19, 0.64], "Ru from the precursor alone, with no sink for its carbon": [0, 0, 0, 0, 0, 0, 0], "Ru from the precursor alone, if its residues can form solids, and its carbon graphite, with no barrier": [0, 0, 0, 0, 0, 0.57, 5.5], "C left in broken ligands by its first dose": [19, 20, 18, 17, 15, 14, 13], "at_325_°C_where_the_cycles_give_no_growth": {"left_on_each_nm2": {"O*": 8.0, "CCHCHC*": 4.2, "CCHCHCCHC*": 0.078, "C*": 0.075}, "most_limiting_step": "CCHCHC* → 2 CHC*, in the dose and purge of HCOOH. Its barrier on the bare face is 1.52 eV. Made ten times faster both ways, it raises the growth a few cycles later from 0.058 to 0.1, the most of 52 tried that pile up no residue. Over the last 20 of 200 more cycles the mean growth is 0.1 with that haste, and 0.058 without."}}, "optB88-vdW": {"outcomes": {"50 to 250 °C": "no growth of Ru, with solid C favoured", "275 to 300 °C": "self-limited growth, with solid C favoured", "325 to 650 °C": "self-limited growth"}, "°C": [100, 150, 200, 250, 300, 350, 400], "Ru in a cycle": [0, 0, 0, 0.04, 0.28, 0.42, 0.43], "Ru from the precursor alone, with no sink for its carbon": [0, 0, 0, 0, 0, 0, 0], "Ru from the precursor alone, if its residues can form solids, and its carbon graphite, with no barrier": [0, 0, 0, 0, 1.8, 8.3, 110], "C left in broken ligands by its first dose": [18, 16, 14, 11, 8.1, 6.9, 6.3], "at_250_°C_where_the_cycles_give_no_growth": {"left_on_each_nm2": {"O*": 4.3, "C*": 2.3, "CCHCHC*": 1.9, "CO*": 0.16}, "most_limiting_step": "CH* + O* → HCO*, in the dose and purge of HCOOH. Its barrier on the bare face is 1.81 eV. Made ten times faster both ways, it raises the growth a few cycles later from 0.04 to 0.17, the most of 50 tried that pile up no residue. Over the last 20 of 200 more cycles the mean growth is 0.19 with that haste, and 0.04 without."}}, "RPBE": {"outcomes": {"50 to 650 °C": "no growth of Ru"}, "°C": [100, 150, 200, 250, 300, 350, 400], "Ru in a cycle": [0, 0, 0, 0, 0, 0, 0], "Ru from the precursor alone, with no sink for its carbon": [0, 0, 0, 0, 0, 0, 0], "Ru from the precursor alone, if its residues can form solids, and its carbon graphite, with no barrier": [0, 0, 0, 0, 0, 0, 0], "C left in broken ligands by its first dose": [0, 0, 0, 0, 0, 0, 0], "at_400_°C_where_the_cycles_give_no_growth": {"left_on_each_nm2": {"O*": 7.9}, "most_limiting_step": "Ru(EtCp)(dmpd)* → Ru(cyclo[C(CHCH3)CHCHCHCH])(dmpd)* + H*, in the dose and purge of Ru(EtCp)(dmpd). Its barrier on the bare face is 0.30 eV. Made ten times faster both ways, it raises the growth a few cycles later from 2.3e-07 to 1.8e-06, the most of 49 tried that pile up no residue. Over the last 20 of 200 more cycles the mean growth is 1.8e-06 with that haste, and 2.3e-07 without."}}, "rev-vdW-DF2, if every adsorbate crowds every other": {"50 to 300 °C": "no growth of Ru, with solid C favoured", "325 to 650 °C": "no growth of Ru"}}, "one_simulated_cycle": {"about": "Cycle 3 of rev-vdW-DF2's simulation at 375 °C, on each nm². Only the largest amounts are given.", "doses": [{"dose": "Ru(EtCp)(dmpd)", "gases_given_off_less_taken_up": {"H2(g)": 4.4, "CO(g)": 1.8, "Ru(EtCp)(dmpd)(g)": -0.5}, "left_after_its_purge": {"C*": 4.3, "O*": 1.2, "CCHCHC*": 0.5, "CCHCHCC*": 0.06}}, {"dose": "HCOOH", "gases_given_off_less_taken_up": {"HCOOH(g)": -10000000, "H2(g)": 10000000, "CO2(g)": 10000000, "CO(g)": 16000, "H2O(g)": 16000}, "left_after_its_purge": {"O*": 3.0, "C*": 1.4}}]}, "simulated_window_up_to_400_°C": {"rev-vdW-DF2": "325 to 400 °C", "r²SCAN+rVV10": "400 °C", "optB88-vdW": "325 to 400 °C", "RPBE": "none", "agreement": "The functionals disagree on whether there is one.", "rev-vdW-DF2, if every adsorbate crowds every other": "none", "what the precursor's own deposition leaves of each window if its carbon can also become graphite with no barrier": {"rev-vdW-DF2": "none", "r²SCAN+rVV10": "none", "optB88-vdW": "none"}, "caveat": "Within rev-vdW-DF2's window, a long dose of the precursor by itself favours solid C. It might go on decomposing on that solid, which the model can't show, so a real window may end far lower.", "solids_within_a_cycle": "At 375 °C rev-vdW-DF2 favours solid C after Ru(EtCp)(dmpd), by 0.45 eV an atom. The model keeps such atoms on top, for another dose to remove, so a real film may be less pure, or that solid.", "self-limited growth, without the window's other conditions": {"rev-vdW-DF2": "300 to 400 °C", "r²SCAN+rVV10": "350 to 400 °C", "optB88-vdW": "275 to 400 °C", "RPBE": "none"}}}